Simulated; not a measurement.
{"formula": "CoTiO3", "space_group": "R-3", "property": "the electronic and static permittivities, Born charges and optical vibrations at Γ", "method": {"name": "the dielectric response, starting from the crystal as relaxed in r²SCAN", "program": "our DFT code", "run_in": "PBEsol+U", "as_run": ["Perturbation theory here doesn't take r²SCAN with spin, so the crystal was relaxed again in PBEsol+U, with a U of 3.32 eV on Co. Its cell is then 0.2% smaller, and its gap on the k-mesh is 2.42 eV."], "in_general": "Perturbation theory gives the electronic permittivity and Born charges, without dispersion corrections. Where it can't take the ground state's functional, the crystal is relaxed in another. Harmonic vibrations give the ions' part. Against measurements, r²SCAN's electronic permittivity was typically 5% off (HSE06's 2%), at worst 31% high or 66% low, and the top frequency 3%. Across 120 crystals, r²SCAN's static permittivity was typically 4% off below 20, and 21% above. Our DFT code gives the electrons' response and force constants. A repeat uses VASP. Our own scripts take slopes where VASP gives only forces or Berry phases, impose symmetry and sum rules, find the modes, and apply Gonze and Lee's formulas.", "caveats": ["In our tests on other crystals, without a U, PBEsol's electronic permittivity was typically 10% above measurement, and more at narrow gaps."]}, "notes": ["Our DFT code calculated the response to a field and the vibrations at Γ by perturbation theory in PBEsol+U, for the relaxed crystal, in its magnetic order."], "structure": {"cell": {"a": 5.052, "c": 13.833}, "sites": [["Co", "6c", 0, 0, 0.1446], ["Ti", "6c", 0, 0, 0.3553], ["O", "18f", 0.0187, 0.3696, 0.9202]], "relaxed_in": "r²SCAN", "starting_structure": "a measured one from the Crystallography Open Database"}, "values": {"electronic_permittivity": 6.6, "static_permittivity": 22.8, "refractive_index": 2.568, "birefringence": 0.197, "lowest_optical_vibration_at_Γ_in_cm⁻¹": 166, "highest_vibration_at_Γ_without_the_longitudinal_shift_in_cm⁻¹": 679, "highest_vibration_at_Γ_with_the_longitudinal_shift_in_cm⁻¹": 727}, "notes_on_the_results": {"notes": ["Perturbation theory here doesn't take r²SCAN with spin, so the crystal was relaxed again in PBEsol+U, with a U of 3.32 eV on Co. Its cell is then 0.2% smaller, and its gap on the k-mesh is 2.42 eV. In our tests on other crystals, without a U, PBEsol's electronic permittivity was typically 10% above measurement, and more at narrow gaps.", "Electronic permittivity ε∞, with the ions held: 6.93 in the plane of a and b and 5.93 along c, with a mean of 6.60. Well below the gap and above the vibrations, the mean gives a refractive index of 2.568, and the birefringence is 0.197, with the lower index for a field along c.", "Born charges in e, as means over directions: Co +2.46 (principal values +2.30, +2.30 and +2.79), Ti +5.20 (principal values +3.69, +5.95 and +5.95), O −2.55 (principal values −3.79, −2.50 and −1.38).", "Static permittivity, with the ions free and the cell held: 25.0 in the plane of a and b and 18.2 along c, with a mean of 22.8. Of the 16.2 that the ions add to the mean, 5.95 comes from the vibration at 290 cm⁻¹ (kinetic energy 74% O and 16% Co), 2.96 from that at 233 cm⁻¹ (51% Co and 46% O) and 2.45 from that at 506 cm⁻¹ (86% O and 13% Ti). The lowest vibration that adds 0.1 or more is at 225 cm⁻¹ (43% Co, 41% Ti and 16% O), and adds 1.32. The polar vibrations' mean frequency, weighted by what each adds and taken over inverse squares, is 299 cm⁻¹.", "Optical vibrations at Γ, without the longitudinal shift, run from 166 to 679 cm⁻¹, and number 27. The lowest one's kinetic energy is 88% Co and 11% Ti, and the highest one's 99% O. With the field that a long polar wave brings, the highest frequency in any direction is 727 cm⁻¹, and that vibration's kinetic energy is 69% O and 29% Ti."]}, "run_times": {"this_calculation": ["Our DFT code, PBEsol+U single point, 4 runs (20 atoms, spin-polarised): from 6 s (49 k-points) to 14 s (32 k-points, light settings) on 4 vCPUs, summing to 41 s.", "Our DFT code, PBEsol+U single point (20 atoms, 242 k-points, spin-polarised): 11 s on 16 vCPUs (Intel Xeon).", "Our DFT code, PBEsol+U search for the lowest filling of the orbitals, 2 runs (20 atoms, 16 k-points, spin-polarised, light settings): 7 to 29 s each on 4 vCPUs.", "Our DFT code, PBEsol+U relaxation (20 atoms, 49 k-points, spin-polarised, 5 steps): 14 s on 16 vCPUs (AMD EPYC).", "Our DFT code, PBEsol+U single point with band energies, 2 runs (20 atoms, 242 k-points, spin-polarised): 14 s (bands at 48 k-points) and 25 s (bands at 29 k-points) on 16 vCPUs.", "Our DFT code, PBEsol+U DFPT Γ-point phonons, permittivity and Born charges with their ground state (20 atoms, 81 k-points, 200-point k-mesh for the field's response in a reduced basis, spin-polarised): 35 min on 16 vCPUs (Intel Xeon).", "Together these used 9.7 vCPU-hours."]}}